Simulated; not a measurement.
{"series": "The Σ41 (443)[1-10] symmetric tilt boundary in bcc crystals", "what_changes": "the crystal", "about": "These values are gathered from the members' own records, and the series may have further members that aren't given here. A pair of members is compared in the methods that have both. The methods disagree on it if two put it in opposite orders, each by more than any stated margin, and it's otherwise too close to tell if one is within that margin. Signs are counted likewise. A percentage is null where the mean size is within the margin. Agreement between methods doesn't show that they're right.", "quantities": [{"quantity": "the boundary's energy, in J/m²", "methods_and_checks": ["DFT at 0 K in the DFT code, on the lowest form that a search with potentials found, but for any that was set aside. r²SCAN relaxed it, and PBEsol and RPBE are single points, scaled to their own bulk volumes. The parted faces keep the boundary's repeat, with no larger reconstruction, and may keep part of the boundary. This sort missed its lab check, of clean boundaries in metals. The median of three of our higher-energy boundaries stood for a polycrystal. The energies were measured hot, and ours are at 0 K. Works of separation are unchecked."], "members": [{"member": "Mo", "r²SCAN": 2.132, "PBEsol": 2.064, "RPBE": 1.892}, {"member": "Ta", "note": "The grains are distorted even in their middles (an atom's neighbours lie up to 0.13 Å from their places), so the two boundaries interact. ", "r²SCAN": 1.416, "PBEsol": 1.456, "RPBE": 1.318}, {"member": "W", "r²SCAN": 2.781, "PBEsol": 2.65, "RPBE": 2.464}], "agreement": {"margin": 0.02, "all methods": {"on_each_member's_sign": {"agree": 3, "disagree": 0}, "on_each_pair's_order": {"agree": 3, "disagree": 0}}, "PBEsol against r²SCAN": {"on_each_member's_sign": {"agree": 3, "disagree": 0}, "on_each_pair's_order": {"agree": 3, "disagree": 0}, "mean_difference": -0.053, "mean_absolute_difference_as_percent_of_the_mean_size": 3.8, "mean_absolute_difference_in_changes_between_members_as_percent_of_their_mean_size": 12.5}, "RPBE against r²SCAN": {"on_each_member's_sign": {"agree": 3, "disagree": 0}, "on_each_pair's_order": {"agree": 3, "disagree": 0}, "mean_difference": -0.218, "mean_absolute_difference_as_percent_of_the_mean_size": 10.3, "mean_absolute_difference_in_changes_between_members_as_percent_of_their_mean_size": 16.0}}}, {"quantity": "the work of separation, in J/m²", "methods_and_checks": ["DFT at 0 K in the DFT code, on the lowest form that a search with potentials found, but for any that was set aside. r²SCAN relaxed it, and PBEsol and RPBE are single points, scaled to their own bulk volumes. The parted faces keep the boundary's repeat, with no larger reconstruction, and may keep part of the boundary. This sort missed its lab check, of clean boundaries in metals. The median of three of our higher-energy boundaries stood for a polycrystal. The energies were measured hot, and ours are at 0 K. Works of separation are unchecked."], "members": [{"member": "Mo", "r²SCAN": 4.38, "PBEsol": 4.71, "RPBE": 3.79}, {"member": "Ta", "note": "The grains are distorted even in their middles (an atom's neighbours lie up to 0.13 Å from their places), so the two boundaries interact. ", "r²SCAN": 4.41, "PBEsol": 4.48, "RPBE": 3.76}, {"member": "W", "r²SCAN": 5.0, "PBEsol": 5.24, "RPBE": 4.36}], "agreement": {"margin": 0.04, "all methods": {"on_each_member's_sign": {"agree": 3, "disagree": 0}, "on_each_pair's_order": {"agree": 2, "disagree": 0, "too_close_to_tell": 1}}, "PBEsol against r²SCAN": {"on_each_member's_sign": {"agree": 3, "disagree": 0}, "on_each_pair's_order": {"agree": 2, "disagree": 0, "too_close_to_tell": 1}, "mean_difference": 0.213, "mean_absolute_difference_as_percent_of_the_mean_size": 4.6, "mean_absolute_difference_in_changes_between_members_as_percent_of_their_mean_size": 41.9}, "RPBE against r²SCAN": {"on_each_member's_sign": {"agree": 3, "disagree": 0}, "on_each_pair's_order": {"agree": 2, "disagree": 0, "too_close_to_tell": 1}, "mean_difference": -0.627, "mean_absolute_difference_as_percent_of_the_mean_size": 13.6, "mean_absolute_difference_in_changes_between_members_as_percent_of_their_mean_size": 9.7}}}, {"quantity": "the excess volume, in Å³/Å²", "methods_and_checks": ["DFT at 0 K in the DFT code, on the lowest form that a search with potentials found, but for any that was set aside. r²SCAN relaxed it, and PBEsol and RPBE are single points, scaled to their own bulk volumes. The parted faces keep the boundary's repeat, with no larger reconstruction, and may keep part of the boundary. This sort missed its lab check, of clean boundaries in metals. The median of three of our higher-energy boundaries stood for a polycrystal. The energies were measured hot, and ours are at 0 K. Works of separation are unchecked."], "members": [{"member": "Mo", "r²SCAN": 0.25}, {"member": "Ta", "note": "The grains are distorted even in their middles (an atom's neighbours lie up to 0.13 Å from their places), so the two boundaries interact. ", "r²SCAN": 0.11}, {"member": "W", "r²SCAN": 0.31}]}]}